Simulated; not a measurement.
{"formula": "Ga3VO7", "space_group": "R3m", "property": "piezoelectric response", "method": {"name": "r²SCAN, from the Berry phases and stresses of strained cells, the Born charges and the vibrations at Γ, at 0 K", "program": "dft", "known_error": "In our tests of r²SCAN on three crystals like wurtzite, d₃₃ was 2 to 20% from the measured one, and a soft crystal's coefficients, or those whose electrons' and atoms' parts largely cancel, can be much further off."}, "notes": ["The coefficients are the independent ones of one domain, in Voigt's notation, with x along a and y in the plane of a and b. e is for a held strain, and d for a free crystal.", "The remaining notes are on the crystal's structure and ground state.", "In our tests on thirteen oxides of pentavalent V, the gap in r²SCAN was from 13% narrower than the measured one to 30% wider, and more often wider."], "structure": {"cell": {"a": 8.074, "c": 6.941}, "sites": [["Ga", "9b", 0.1253, 0.8747, 0], ["V", "3a", 0, 0, 0.594], ["O", "3a", 0, 0, 0.8521], ["O", "9b", 0.2031, 0.7969, 0.774], ["O", "9b", 0.2201, 0.7799, 0.1869]], "relaxed_in": "r²SCAN", "starting_structure": "a calculated one, made by putting other elements into a structure from the Materials Project or the Crystallography Open Database and relaxing it with the learned potential PET-OMat"}, "values": {"largest_longitudinal_e_C_per_m2": 0.55, "largest_longitudinal_d_pC_per_N": 4.4, "largest_shear_d_pC_per_N": 8.0, "size_of_hydrostatic_d_pC_per_N": 1.5, "largest_longitudinal_g_mV_m_per_N": 46.4, "largest_thickness_coupling_k2_percent": 1.5, "largest_shear_thickness_coupling_k2_percent": 2.9, "largest_clamped_film_e31f_C_per_m2": 0.56, "largest_harvesting_figure_GPa": 3.3, "e_C_per_m2": {"e15": 0.26, "e22": 0.37, "e31": 0.28, "e33": 0.07}, "d_pC_per_N": {"d15": 4.2, "d22": 3.4, "d31": 1.2, "d33": -0.9}, "elastic_constants_GPa": {"C11": 215, "C12": 105, "C13": 124, "C33": 251, "C44": 64.0, "C14": 1.9}}, "ground_state": {"method": "r²SCAN", "program": "dft", "energy_above_hull_meV_per_atom": 22, "magnetic_order": "none"}, "notes_on_the_results": {"notes": ["The longitudinal e is largest in size along (x, y, z) = (0.00, 0.91, 0.42), at +0.55 C/m². Of that, +0.04 comes from the electrons with the atoms held, and +0.51 from the atoms' shifts, to which the vibration at 109 cm⁻¹ (60% O, 21% Ga and 19% V, by kinetic energy) gives +0.34.", "A plate's most nearly longitudinal thickness vibration has a coupling k² of up to 1.5%, with the plate's normal along (x, y, z) = (0.00, 0.92, 0.39). Along it, the static permittivity with the cell held is 10.3, and the stiffness against stretching is 223 GPa. A shear thickness vibration's k² is up to 2.9%, with the normal along a. Its motion is along (x, y, z) = (0.00, 0.99, −0.11), with an e of 0.39 C/m² in size and a stiffness at zero field of 55.0 GPa. The static permittivity along that normal is 10.7.", "In a film that its substrate holds in the plane, the transverse coefficient e₃₁,f, which is the charge on its faces for a stretch in the plane, is up to 0.56 C/m² in size, with the film's normal along (x, y, z) = (0.00, 1.00, 0.10). With that normal, e₃₁,f is −0.56 C/m² for a stretch along (x, y, z) = (1.00, 0.00, 0.00), against −0.29 for one across that. Of the −0.56, −0.08 comes from the electrons with the atoms held, and −0.48 from the atoms' shifts, to which the vibration at 109 cm⁻¹ (60% O, 21% Ga and 19% V, by kinetic energy) gives −0.39. The harvesting figure e₃₁,f²/ε is up to 3.3 GPa, with the normal along (x, y, z) = (0.00, 0.99, 0.11), where the film's relative permittivity is 10.8.", "In size, the largest longitudinal d is 4.4 pC/N, along (x, y, z) = (0.00, 0.94, 0.34). The largest voltage coefficient g of a plate with electrodes on its faces, which is d over the free crystal's permittivity, both along its normal, is 46.4 mV m/N, along (x, y, z) = (0.00, 0.93, 0.37). The largest shear coefficient of any cut is 8.0 pC/N in size, with the field along a, and the shear in a plane that contains the field. The hydrostatic coefficient, which is the polarisation that an equal pressure on all sides gives, is 1.5 pC/N in size. For a field along the polar axis, in whichever sense gives the larger result, the least of the three principal strain coefficients is −0.9 pC/N."]}, "run_times": {"this_property": ["r²SCAN DFPT Γ-point phonons, permittivity and Born charges with their ground state (11 atoms, 100 k-points, further k-points of its own for the field's response): 16 s on 16 vCPUs (AMD EPYC).", "r²SCAN single point with Berry-phase polarisation, 5 runs (11 atoms, 5×5×5 k-mesh): 16 to 28 s each on 4 vCPUs (AMD EPYC), summing to 2.0 min.", "Together these used 12 vCPU-minutes."]}}